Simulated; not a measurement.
{"formula": "CaRuN3", "space_group": "P2/m", "property": "orbital make-up of the electronic states", "method": {"name": "r²SCAN, with Löwdin's projections of the states", "program": "our DFT code", "known_error": "In our tests on 61 crystals, our DFT code and VASP agreed within 0.05 eV on a centre and 1 point on a share nine times in ten, but another choice of orbitals often changes a share by 10 to 60% of itself, and typically moves a centre by 0.1 eV, or by 0.3 for an early metal's d and 0.7 for a metal's p."}, "notes": ["Our DFT code projects the states on free atoms' orbitals, made orthogonal by Löwdin's method, and our own script averages over energy, so counts and shares are approximate.", "A shell's centre is the mean energy of the middle 80% of its filled states, over all its element's atoms, and its marks are the means around their 10% and 90% points. Its count includes its share of the bonds, so a formally empty shell has one too.", "What a shell has below the lowest energy that is counted, as in the 2s bands of N, O and F, is left out, so its count can be short.", "Energies are from the Fermi level, and states are counted down to −12 eV. A shell may have gaps between its marks, so its centre is a mean and needn't be a level. Weight in a distant band can pull a mark far out, and the centre too.", "Densities of states are of both spins, and are converged to about 5%, except beside narrow peaks and in dips. Those at the Fermi level are averaged over about 0.1 eV, so beside a steep edge they take in its tail.", "The rest of the states lies in shells that aren't named, such as most elements' outer s, or in no orbital, as between the atoms. Most metals' empty p shells aren't projected on, so their neighbours' counts and shares take in part of that weight.", "The empty d shell of Ca is projected on for the shares, and not for the counts.", "The d shell of Ca is wide enough to take in part of the neighbours' states, so its weight at the Fermi level can be too high."], "values": {"filled_shells": {"Ru 4d": {"electrons_per_atom": 6.5, "centre_eV": -3.37, "lower_mark_eV": -7.0, "upper_mark_eV": -0.9}, "N 2p": {"electrons_per_atom": 3.6, "centre_eV": -5.55, "lower_mark_eV": -8.6, "upper_mark_eV": -1.2}}, "states_at_the_fermi_level_per_eV_per_atom": 0.39, "mean_states_per_eV_per_atom_in_ranges_from_the_fermi_level": {"−1.5 to 0 eV": 0.35, "−0.3 to 0 eV": 0.24, "0 to 0.3 eV": 0.52, "0 to 1.5 eV": 0.36}, "shares_at_the_fermi_level_percent": {"Ru 4d": 55, "N 2p": 32, "Ca 3d": 7, "the rest": 6}, "states_at_the_fermi_level_per_eV_per_atom_of_its_element": {"Ca 3d": 0.13, "Ru 4d": 1.08, "N 2p": 0.21}}, "structure": {"cell": {"a": 5.562, "b": 3.322, "c": 7.259, "beta": 108.75}, "sites": [["Ca", "2m", 0.1835, 0, 0.8144], ["Ru", "2n", 0.3202, 0.5, 0.1925], ["N", "1b", 0, 0.5, 0], ["N", "1e", 0.5, 0.5, 0], ["N", "2n", 0.2438, 0.5, 0.4215], ["N", "2n", 0.295, 0.5, 0.5953]], "relaxed_in": "r²SCAN", "starting_structure": "a calculated one from the Alexandria database"}, "ground_state": {"method": "r²SCAN", "program": "our DFT code", "energy_above_hull_meV_per_atom": 58, "magnetic_order": "none"}, "notes_on_the_results": {"notes": ["Within 1.5 eV of the Fermi level the density of states, per eV and atom and averaged over about 0.1 eV, is highest (0.55) at +0.10 eV. It stays above half of that from −0.08 to +0.72 eV. Within 1.5 eV of the Fermi level it is lowest (0.22) at −0.15 eV."]}, "run_times": {"this_property": ["Our DFT code, r²SCAN single point with density of states, 2 runs (10 atoms, 385 k-points, 2,600-point k-mesh for the density of states): 29 to 30 s each on 16 vCPUs (AMD EPYC).", "Of these, the runs added for the analysis of the shells (methods run: r²SCAN) used 8.0 vCPU-minutes.", "Of these, the runs added for the analysis of the Fermi level (methods run: r²SCAN) used 7.7 vCPU-minutes.", "A calculation may also rest on runs that weren't added for it."]}}